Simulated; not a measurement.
{"step": "AlH3(N(CH3)3)* → AlH3* + N(CH3)3*", "covered_by": "acac*, 4 in the cell, or 2.5 a nm²", "abbreviations": {"acac": "acetylacetonate, C5H7O2"}, "face": "RuAl(100)", "about": "Part of a network of reactions for the thermal atomic layer deposition of RuAl on itself. The slab was cut from the crystal at rev-vdW-DF2's lattice (a = 2.993 Å), and is 8.8 Å thick, with its lowest 57% of atoms held and Al outermost. In rev-vdW-DF2 it had the lowest surface energy of 8 endings of 5 low-index faces that aren't polar, each in its smallest cell, at chemical potentials midway between those of the film's equilibria with its two neighbouring solids. In rev-vdW-DF2's tests of this slab with Cl, CO and an adatom, a finer k-mesh than the energies' moved an energy of adsorption by up to 0.02 eV (0.9%), a wider cell (where the site was the same) by 0.02 eV (0.9%), and more held layers by 0.02 eV (1.2%), where the percentages are of those energies' mean size.", "method": "Plane-wave PAW DFT in our DFT code. rev-vdW-DF2 made the structures and vibrations, from starts that learned potentials proposed, and r²SCAN+rVV10, optB88-vdW and RPBE are single points on those structures. optB88-vdW is close kin to rev-vdW-DF2, so their agreement shows little. RPBE has no dispersion, so it binds large fragments too weakly, to the slab and to each other. A star marks what is adsorbed. Energies are electronic, with no zero-point energy unless they say so. PET-MAD ran with D3 dispersion. The slab is Al72Ru54, with its lowest 72 atoms held, in a cell of 1.61 nm² by 30 Å, with a dipole correction. Its k-mesh is 2×2 shifted for structures and 3×3 for energies, which are extrapolated from a Gaussian smearing of 0.2 eV. Each energy had a search for lower electronic states. rev-vdW-DF2's also tested for a magnet, and the other methods have spin only where it found one. In a bond or a structure the slab's atoms are marked (s) and the layer's (l), and z is from the slab's highest atom under the layer alone. Atoms count as bonded within 1.22 times the sum of their covalent radii plus 0.1 Å, and hollows of different stacking aren't told apart. Wavenumbers are with the slab held still, so by the reduced mass the stretch of a bond to one of its atoms is too low, by up to about half where that atom is much the lighter. The layer is held still too, so the stretch of a heavy atom's bond to one of its light atoms can be several times too low. The layer's copies are spectators, and whatever the equation names is added to them. Every structure has that same count, which stay whole on the slab but are arranged anew, and its energy is taken against the layer alone, as its own search arranged it, which needn't be the lowest way. What is added can squeeze the spectators into the rest of a small cell, which can cost more than on a wide face at this coverage. Only a metal atom that is added, bare or in a complex, may bond to spectators, and not if one of its ligands is their like. Any other bond to one counts as another species, and so as another step. Whether such a layer would form, or last at a process's temperature, isn't tested here. Each reactant and product is at its lowest found, in a cell of its own with the whole layer. But AlH3(N(CH3)3)* was sought by landing the free molecule, so a lower form may lie behind a barrier. A path may pass through such a form, and the values still count from the given one.", "the_layer_alone_in_rev-vdW-DF2": {"copies_by_their_bonds": {"O to 1 Al (×2)": 3, "C to 1 Al; O to 1 Al (×2)": 1}}, "search": "The learned potential PET-MAD began 36 scans and 80 guesses with the bonds half made, tried tops in 112 further arrangements of the spectators, and refined the lowest. DFT tried 4 of its lowest paths, and a lower one may exist. Moves between sites, of the spectators too, are taken to be faster than the step.", "known_errors": ["Against 15 barriers of small molecules on Ru, Rh, Ir and NiAl, derived from measurements (three are those of functionals that match molecular beams, one of them RPBE), the mean absolute error was 0.41 eV (46% of the mean size) in rev-vdW-DF2, 0.50 (55%) in r²SCAN+rVV10, 0.35 (39%) in optB88-vdW and 0.16 (18%) in RPBE. On average rev-vdW-DF2 put the 7 from the gas 0.56 eV (77%) too low, the 5 splittings on the surface 0.29 eV (31%) too low and the 3 recombinations 0.28 eV (22%) too high. In rev-vdW-DF2, 29 differences between them of over 0.2 eV (0.87 on average) were 58% off, and 86% had the right sign. So rev-vdW-DF2 missed our pass mark (0.2 eV and 25%, with differences under 50% off and 85% right in sign). RPBE met it. Trends between faces are barely tested. No measured case had a halogen, a precursor or a large ligand, or was on Mo or a silicide.", "In all 26 whole reactions that were checked against tabulated enthalpies (of metal halides, carbonyls and RuO₄), all four methods put the way from the gaseous precursor to the film too far uphill, by a mean 1.6 to 1.9 eV a molecule (47% to 57% of the mean size). Their spread doesn't show this error, and how it's shared among the steps is unknown.", "That check is of clean faces. Among spectators only two values were checked, water's binding among O on Ru and CO's barrier to burning among O on Rh (with 0.44 of a layer, against the measured 0.5), and the mean absolute error was 0.18 eV (20% of the mean size) in rev-vdW-DF2, 0.33 (37%) in r²SCAN+rVV10, 0.18 (21%) in optB88-vdW and 0.27 (30%) in RPBE. These are too few for a pass.", "A lower arrangement may exist. A fragment that is no step's reactant has seldom had such a start.", "Of 161 random states and tops on covered faces, a search twice as long from another seed found one lower by over 0.1 eV for 29 (18%), by 1.12 eV at most, and only a higher one for 25. It found one for 1 of the 2 that had none.", "In 14 random cases with no spin in the narrower cells, VASP's r²SCAN+rVV10 gave the saddles' heights over their two ends within 0.008 eV of this program's on average (1.0% of their mean size), and 0.04 eV at worst."], "outcome": "The top is a saddle that was converged on DFT's forces, with a negative curvature along its mode. DFT relaxations from its two sides gave the structures before and after it. Those could stop at 0.05 eV/Å, so either may be a shelf and no true minimum.", "top_above_the_reactants_eV": {"covered": {"rev-vdW-DF2": 1.0, "r²SCAN+rVV10": 1.0, "optB88-vdW": 0.99, "RPBE": 0.5, "range": "0.50 eV, 57% of their mean size (0.01 eV without RPBE)"}, "clean": {"rev-vdW-DF2": 0.75, "r²SCAN+rVV10": 0.89, "optB88-vdW": 0.74, "RPBE": 0.61}}, "top_above_the_free_molecule_eV": {"covered": {"rev-vdW-DF2": -0.75, "r²SCAN+rVV10": -1.15, "optB88-vdW": -0.89, "RPBE": 0.83, "range": "1.98 eV, 219% of their mean size (0.40 eV without RPBE)", "signs": "differ, but only by RPBE's"}, "clean": {"rev-vdW-DF2": -1.35, "r²SCAN+rVV10": -1.44, "optB88-vdW": -1.33, "RPBE": -0.67}}, "rise_of_the_top_from_the_clean_face_eV": {"rev-vdW-DF2": 0.6, "r²SCAN+rVV10": 0.29, "optB88-vdW": 0.44, "RPBE": 1.5, "range": "1.21 eV, 171% of their mean size (0.31 eV without RPBE)", "signs": "agree"}, "entrance": "PET-MAD pressed the molecule through the layer onto the slab and lifted it off in several ways, and DFT relaxed only the highest point of the lowest one or two, with the height of its centre held and springs that keep its bonds from stretching far, which can raise it. A point whose layer then moved by over 0.8 Å is passed over, so the easiest way in may be lower. It lay 6.5 Å from the slab, and at 0.41 eV against the free molecule in rev-vdW-DF2. It was still 1.2 Å above the layer there, so that energy probably comes from bending the molecule or rearranging the layer, which weren't told apart. It may be a real cost of getting ready to bind, or may be the search's. The layer moved by up to 0.7 Å in that relaxation, so a point further in may lie higher.", "rates": {"about": "By transition-state theory, at kT/h over the highest in free energy of the top and the two sides, with no tunnelling, diffusion or count of equivalent paths. Where two fragments meet, a constant is per site, and is to be multiplied by both coverages. The adsorbate's atoms vibrate harmonically on a rigid slab, with imaginary modes and those under 50 cm⁻¹ raised to that, which understates the entropy of what is loosely bound. They leave out the layer's own vibrations and the entropy of its arrangements. The products apart have no energy here, so no rise to them is counted.", "°C": [200, 300, 400], "forward": {"rev-vdW-DF2_zero_point_change_to_the_top_eV": -0.12, "rev-vdW-DF2_prefactor_over_the_top_at_300_°C_per_s": "3.3e+13", "log10_rate_constant_per_s": {"rev-vdW-DF2": [4.0, 5.7, 7.0], "r²SCAN+rVV10": [4.1, 5.8, 7.0], "optB88-vdW": [4.2, 5.9, 7.1], "RPBE": [9.3, 10.1, 10.7], "range": [5.3, 4.4, 3.7], "range_without_RPBE": [0.2, 0.2, 0.1]}}, "from_the_gas": {"about": "Of an ideal gas that is trapped at every collision, and then either leaves or takes this step, on 15 sites a nm². It assumes a free way to where the path begins, which may be a ready hole in the layer, so the real chance may be orders of magnitude lower.", "collisions_per_site_and_s_at_10_Pa": [8600.0, 7800.0, 7200.0], "log10_chance_per_collision_if_the_way_in_is_free": {"rev-vdW-DF2": [0.0, 0.0, -0.1], "r²SCAN+rVV10": [0.0, 0.0, 0.0], "optB88-vdW": [0.0, 0.0, 0.0], "RPBE": [-14.1, -12.4, -11.2], "range": [14.1, 12.4, 11.2], "range_without_RPBE": [0.0, 0.0, 0.1]}}}, "in_rev-vdW-DF2": {"apart": {"AlH3(N(CH3)3)*": "Al to 4 Al and 1 Ru; H to 1 Al (×3); Al to a spectator's O"}, "along_the_path": {"before": {"eV_against_the_top_on_the_structures_mesh": -0.62, "parting_Al1–N6_Å": 2.14, "bonded": "Al to 4 Al and 1 Ru; H to 1 Al (×3)"}, "top": {"eV_against_the_top_on_the_structures_mesh": 0.0, "parting_Al1–N6_Å": 3.2, "bonded": "Al to 4 Al and 1 Ru; H to 1 Al (×2)"}, "after": {"eV_against_the_top_on_the_structures_mesh": -0.02, "parting_Al1–N6_Å": 3.5, "bonded": "Al to 4 Al and 1 Ru; H to 1 Al (×2)"}}, "at_the_top": {"bonds_to_the_slab_Å": {"Al1–Al(s)": [2.58, 2.62, 2.82, 2.89], "Al1–Ru(s)": [2.61], "H16–Al(s)": [1.78], "H17–Al(s)": [1.84]}, "own_bonds_Å": {"C2–N6": 1.46, "N6–C7": 1.45, "N6–C11": 1.46, "Al1–H15": 1.62, "Al1–H16": 1.74, "Al1–H17": 1.73}, "bader_charge_e": -0.39, "bader_charges_e": {"Al1": 2.0, "C2": 0.32, "N6": -0.97, "C7": 0.34, "C11": 0.33}, "work_function_eV": {"the_layer_alone": 2.97, "with_it": 2.67}, "wavenumbers_cm-1": "20i 60 69 91 112 130 182 234 263 273 291 313 373 387 416 435 548 630 739 826 1016 1026 1027 1037 1079 1081 1166 1242 1254 1259 1317 1353 1378 1386 1419 1421 1421 1425 1440 1446 1449 1734 2800 2806 2820 2924 2964 2980 3011 3039 3047", "to_the_nearest_spectators_Å": ["H9–H(l) 2.22", "H3–O(l) 2.39", "Al1–H(l) 3.31"], "structure_Å": "Al1 0.00 0.00 1.41; C2 -1.01 3.70 3.13; H3 -0.14 4.12 2.60; H4 -1.89 3.76 2.48; H5 -1.20 4.33 4.03; N6 -0.76 2.31 3.48; C7 -1.94 1.73 4.11; H8 -1.77 0.67 4.34; H9 -2.79 1.79 3.41; H10 -2.22 2.26 5.05; C11 0.40 2.19 4.35; H12 0.27 2.78 5.29; H13 1.29 2.56 3.82; H14 0.57 1.14 4.61; H15 1.27 0.37 2.34; H16 0.02 -1.73 1.64; H17 -1.70 0.09 1.73; Ru(s) 0.07 0.16 -1.19; Al(s) 0.09 2.39 -0.21; Al(s) -2.16 0.15 -0.06; Al(s) 0.07 -2.10 -0.10; Al(s) 2.31 0.22 -0.19; H(l) -4.03 -0.03 3.22; O(l) 0.35 6.31 1.79; H(l) 2.01 -1.97 3.14"}}, "notes": ["Some of the clean face's values are from a cell of another width.", "In RPBE the reactant lies above the free molecule at this structure, so barriers and rates from that state mean little there."], "run_times": ["a search for a fragment's layers with the learned potential PET-MAD (266 atoms): 10,473 s on 16 vCPUs (AMD EPYC).", "anneals by molecular dynamics, and relaxations with a learned potential, and not DFT (182 atoms): 135 s on one shared H100.", "relaxations with a learned potential, and not DFT (182 atoms): 2 s on one shared H100.", "rev-vdW-DF2 relaxation of a slab in our DFT code, 4 runs (182 atoms): 1,372 to 1,521 s each on 16 vCPUs (AMD EPYC).", "rev-vdW-DF2 single point on a slab in our DFT code, with a search for lower electronic states, 2 runs (182 atoms): 80 to 609 s each on 16 vCPUs (AMD EPYC, Intel Xeon).", "a search for a fragment's poses with the learned potential PET-MAD (143 atoms): 1,242 s on 16 vCPUs (AMD EPYC).", "a search for a step's saddles with the learned potential PET-MAD, 2 runs (143 to 199 atoms): 3,221 to 7,005 s each on 16 vCPUs (AMD EPYC).", "a search for a fragment's poses among spectators with the learned potential PET-MAD (199 atoms): 2,370 s on 16 vCPUs (AMD EPYC).", "rev-vdW-DF2 search for a saddle and its ends in our DFT code, with the learned potential PET-MAD choosing the steps (199 atoms): 5,180 s on 16 vCPUs (Intel Xeon).", "r²SCAN+rVV10 single point on a slab in our DFT code, with a search for lower electronic states, 2 runs (182 to 199 atoms): 430 to 1,109 s each on 16 vCPUs (AMD EPYC, Intel Xeon).", "optB88-vdW single point on a slab in our DFT code, with a search for lower electronic states, 2 runs (182 to 199 atoms): 177 to 262 s each on 16 vCPUs (AMD EPYC, Intel Xeon).", "RPBE single point on a slab in our DFT code, with a search for lower electronic states, 2 runs (182 to 199 atoms): 111 to 124 s each on 16 vCPUs (AMD EPYC, Intel Xeon).", "a run of our DFT code that needed more memory (199 atoms): 369 s on 16 vCPUs (Intel Xeon).", "rev-vdW-DF2 single point on a slab in our DFT code, with a search for lower electronic states (199 atoms): 351 s on 32 vCPUs (AMD EPYC).", "rev-vdW-DF2 force constants of an adsorbate by finite differences in our DFT code, 3 runs (199 atoms): 979 to 1,307 s each on 16 vCPUs (AMD EPYC, Intel Xeon)."]}